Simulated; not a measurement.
{"formula": "La3Au2Zn2Ge4", "space_group": "Immm", "property": "relaxed structure and formation energy", "method": {"name": "r²SCAN", "program": "our DFT code", "known_error": "On alloys and other crystals with few anions or none in our tests, it missed measured formation enthalpies by 0.05 eV per atom and volumes by 1.5% on average. Its competing phases and elements may have used any of our builds. Put on one zero, their energies agreed within 0.13 meV per atom in nine of ten, but about one magnetic run in fifty ended in another state."}, "notes": ["A learned potential took the relaxation's first steps, and DFT finished it. No distortion of lower symmetry was looked for, except any that an order of spins or orbitals brings, so the crystal may be unstable against one.", "The values with spin–orbit coupling rest on a further run, with no atom moved. All the others leave it out. In our tests on six compounds, our DFT code and VASP differed by 0.01 eV per atom on average in the coupling's effect on the formation energy.", "The hull is built from a list of measured and predicted phases of these elements, in the same method. Most of those were relaxed by a learned potential and then loosely by DFT, which in a few left the potential's cell as it was.", "In our tests the cohesive energies of 22 transition metals missed by 0.4 eV per atom on average, and a compound carries its elements' errors in proportion.", "The states at the Fermi level are averaged over about 0.1 eV.", "A label such as La1 counts that element's sites, in the structure's order.", "The formation energy is relative to double hcp La, fcc Au, hcp Zn and diamond Ge.", "Our list of phases has no other structure of this formula, so none was compared."], "structure": {"cell": {"a": 4.284, "b": 4.401, "c": 25.734}, "sites": [["La", "2a", 0, 0, 0], ["La", "4j", 0.5, 0, 0.3528], ["Au", "4j", 0.5, 0, 0.0961], ["Zn", "4i", 0, 0, 0.2504], ["Ge", "4i", 0, 0, 0.4514], ["Ge", "4j", 0.5, 0, 0.1949]], "relaxed_in": "r²SCAN", "before_relaxation": {"source": "a calculated one from the Open Quantum Materials Database", "space_group": "Immm", "cell": {"a": 4.277, "b": 4.434, "c": 25.944}, "sites": [["La", "2a", 0, 0, 0], ["La", "4j", 0.5, 0, 0.3522], ["Au", "4j", 0.5, 0, 0.096], ["Zn", "4i", 0, 0, 0.2503], ["Ge", "4i", 0, 0, 0.4514], ["Ge", "4j", 0.5, 0, 0.1945]]}}, "values": {"formation_energy_eV_per_atom": -0.788, "energy_above_hull_meV_per_atom": 0, "cohesive_energy_eV_per_atom": 4.16, "band_gap_eV": 0.0, "states_at_fermi_level_per_eV_per_atom": 0.41, "unenhanced_sommerfeld_coefficient_mJ_per_K2_per_mol_of_atoms": 0.96, "density_g_per_cm3": 8.43, "volume_Å3_per_atom": 22.05, "magnetic_order": "none", "formation_energy_with_spin_orbit_eV_per_atom": -0.801, "band_gap_with_spin_orbit_eV": 0.0, "states_at_fermi_level_with_spin_orbit_per_eV_per_atom": 0.43, "dimensions_of_bonding": 3, "is_polar": false, "nearest_neighbours_Å": {"Ge–Ge": 2.5, "Au–Ge": 2.52, "Zn–Ge": 2.57, "La–Au": 3.27, "La–Ge": 3.31}, "neighbours": {"La1": "4 Au at 3.27 Å and 8 Ge at 3.32 Å", "La2": "6 Ge (4 at 3.31 and 2 at 3.32 Å), 4 Au at 3.34 Å and 4 Zn (2 at 3.40 and 2 at 3.45 Å)", "Au": "3 Ge (2 at 2.52 and 1 at 2.54 Å) and 6 La (2 at 3.27 and 4 at 3.34 Å)", "Zn": "4 Ge (2 at 2.57 and 2 at 2.61 Å), 4 Zn at 3.07 Å and 4 La (2 at 3.40 and 2 at 3.45 Å)", "Ge1": "1 Ge at 2.50 Å, 2 Au at 2.52 Å and 6 La at 3.32 Å", "Ge2": "1 Au at 2.54 Å, 4 Zn (2 at 2.57 and 2 at 2.61 Å) and 4 La at 3.31 Å"}, "lowest_mixture_of_other_formulas": [{"formula": "La3Au2Ge4", "space_group": "C2/m", "share_of_atoms": 0.566, "formation_energy_eV_per_atom": -0.928, "structure_is_from": "Alexandria"}, {"formula": "LaAuZn2Ge", "space_group": "I4mm", "share_of_atoms": 0.28, "formation_energy_eV_per_atom": -0.649, "structure_is_by_analogy": true}, {"formula": "La2Zn6Ge3", "space_group": "P-62m", "share_of_atoms": 0.103, "formation_energy_eV_per_atom": -0.513, "structure_is_from": "the Materials Project"}, {"formula": "La2Zn3Ge6", "space_group": "Cmcm", "share_of_atoms": 0.051, "formation_energy_eV_per_atom": -0.484, "structure_is_from": "the Materials Project"}], "energy_above_that_mixture_meV_per_atom": -3}, "notes_on_the_results": {"notes": ["The relaxed crystal is itself among the listed phases, one from OQMD.", "No lower state came from starting with parallel or opposed spins."]}, "run_times": {"relaxation_and_ground_state": ["The learned potential PET-MAD, first guess at the structure, which DFT may not use (11 atoms): 10 s on 4 vCPUs (AMD EPYC).", "Our DFT code, r²SCAN single point, 7 runs (11 atoms): from 13 s (128 k-points, light settings) to 22 s (128 k-points, spin-polarised, light settings) on 4 vCPUs (AMD EPYC), summing to 2.2 min.", "Our DFT code, r²SCAN single point, 5 runs: from 10 s (11 atoms, 400 k-points) to 32 s (22 atoms, 64 k-points, spin-polarised, light settings) on 16 vCPUs (AMD EPYC), summing to 1.9 min.", "Our DFT code, r²SCAN relaxation (11 atoms, 144 k-points, 5 steps): 11 s on 16 vCPUs (AMD EPYC).", "Our DFT code, r²SCAN single point with band energies (11 atoms, 200 k-points, bands at 171 k-points): 21 s on 16 vCPUs (AMD EPYC).", "Our DFT code, r²SCAN single point with density of states (11 atoms, 147 k-points, 1,176-point k-mesh for the density of states): 16 s on 16 vCPUs (AMD EPYC).", "Our DFT code, r²SCAN+SOC single point with density of states (11 atoms, 147 k-points, 1,176-point k-mesh for the density of states): 62 s on 16 vCPUs (AMD EPYC).", "Together these used 69 vCPU-minutes."]}}